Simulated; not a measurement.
{"formula": "MgV2O6", "space_group": "C2/m", "property": "Seebeck coefficient against doping and temperature", "of": {"carriers": "electrons"}, "method": {"name": "Boltzmann equation at a constant relaxation time, on r²SCAN's bands with spin–orbit coupling", "program": "The DFT code and BoltzTraP2 26.3.1", "known_error": "In our only tests with gaps over 1 eV in r²SCAN, on three oxides and TiCoSb, whose gaps reach 2.2 eV, it fell short of all 14 measured coefficients, typically by a third."}, "notes": ["BoltzTraP2 interpolated the bands from 390 k-points that symmetry leaves distinct, and misses further points near the edges by about 1 meV.", "Each mass is that of one parabolic band with as many electrons and the same conductivity or Seebeck coefficient.", "The values without an axis are for grains of all orientations side by side. In so low a symmetry the axes are the conductivity's principal ones, which are found anew at each doping and temperature.", "While one sign of carrier conducts, the coefficient depends on how the relaxation time changes with energy, and not on its length. The second set of values has scattering in proportion to the density of states, which in doped crystals missed measurements by more, nearly always falling short, and sometimes had the wrong sign.", "Doping only moves the Fermi level in the static crystal's bands, which is crude at 10²¹ per cm³. Phonon drag and polarons are left out, and whether the crystal can be so doped or so heated isn't calculated.", "The remaining notes are on the crystal's structure and ground state.", "A real form can lie above another if it is made at high pressure or temperature. DFT can also misrank two forms, as r²SCAN puts rutile above anatase, and hcp Co above bcc.", "In our tests on thirteen oxides of pentavalent V, the gap in r²SCAN was from 13% narrower than the measured one to 30% wider, and more often wider."], "caution": "Some of these results are doubtful; see the notes after them.", "values": {"net_doping_per_cm3": [1e+18, 1e+19, 1e+20, 1e+21], "seebeck_coefficient_microvolt_per_K": {"300 K": [-778, -579, -382, -189], "600 K": [-853, -655, -457, -261], "900 K": [-888, -689, -491, -293]}, "seebeck_coefficient_with_scattering_by_density_of_states_microvolt_per_K": {"300 K": [-740, -542, -346, -167], "600 K": [-839, -641, -443, -250], "900 K": [-880, -681, -483, -286]}, "seebeck_coefficient_by_axis_microvolt_per_K": {"best conducting": {"300 K": [-787, -589, -391, -200], "600 K": [-865, -667, -469, -273], "900 K": [-897, -698, -500, -301]}, "second": {"300 K": [-751, -553, -354, -156], "600 K": [-805, -607, -408, -210], "900 K": [-840, -642, -444, -246]}, "third": {"300 K": [-770, -572, -374, -181], "600 K": [-840, -642, -443, -247], "900 K": [-877, -679, -480, -282]}}, "conductivity_over_relaxation_time_1e18_per_ohm_m_s": {"300 K": [0.0077, 0.077, 0.77, 7.1], "600 K": [0.0063, 0.063, 0.63, 6.1], "900 K": [0.0057, 0.057, 0.57, 5.6]}, "conductivity_over_relaxation_time_by_axis_1e18_per_ohm_m_s": {"best conducting": {"300 K": [0.016, 0.16, 1.6, 15], "600 K": [0.015, 0.14, 1.4, 14], "900 K": [0.014, 0.14, 1.4, 14]}, "second": {"300 K": [0.0055, 0.055, 0.54, 4.7], "600 K": [0.0033, 0.033, 0.32, 3.0], "900 K": [0.0024, 0.024, 0.23, 2.2]}, "third": {"300 K": [0.0015, 0.015, 0.15, 1.4], "600 K": [0.0012, 0.012, 0.12, 1.1], "900 K": [0.00099, 0.0099, 0.099, 0.96]}}, "fermi_level_above_the_conduction_band_bottom_eV": {"300 K": [-0.18, -0.12, -0.06, 0.01], "600 K": [-0.4, -0.29, -0.17, -0.04], "900 K": [-0.65, -0.47, -0.29, -0.1]}, "conductivity_mass_in_electron_masses": {"300 K": [3.6, 3.6, 3.7, 4.0], "600 K": [4.5, 4.5, 4.5, 4.6], "900 K": [4.9, 4.9, 4.9, 5.0]}, "seebeck_mass_in_electron_masses": {"300 K": [9.0, 9.0, 9.0, 8.7], "600 K": [8.1, 8.1, 8.1, 8.0], "900 K": [7.1, 7.1, 7.0, 6.9]}, "highest_power_factor_over_relaxation_time_1e10_W_per_m_K2_s": {"300 K": 25, "600 K": 42, "900 K": 48}, "doping_at_that_power_factor_per_cm3": {"300 K": 1e+21, "600 K": 1e+21, "900 K": 1e+21}, "seebeck_coefficient_at_that_power_factor_microvolt_per_K": {"300 K": -189, "600 K": -261, "900 K": -293}, "gap_of_these_bands_eV": 3.0}, "structure": {"cell": {"a": 9.327, "b": 3.439, "c": 6.785, "beta": 111.56}, "sites": [["Mg", "2a", 0, 0, 0], ["V", "4i", 0.1953, 0, 0.6597], ["O", "4i", 0.0418, 0, 0.7268], ["O", "4i", 0.3084, 0, 0.4363], ["O", "4i", 0.3489, 0, 0.8853]], "relaxed_in": "r²SCAN", "starting_structure": "a calculated one from the Open Quantum Materials Database"}, "ground_state": {"method": "r²SCAN", "program": "dft", "energy_above_hull_meV_per_atom": 13, "magnetic_order": "none"}, "notes_on_the_results": {"notes": ["The bands have a gap of 3.00 eV, against a gap of 3.00 eV without spin–orbit coupling.", "Within 0.3 eV of their bottom, the conduction bands have minima at a point near k = (0.6, 0.4, −0.58) (4 valleys), at a point near k = (0.64, 0.46, 0.1) (2 valleys, 0.08 eV higher) and at the zone-boundary point k = (0, 0, 0.5) (one valley, 0.15 eV higher). Here k is in the reciprocal axes of the conventional cell. Valleys with a barrier of under 15 meV between them count as one.", "The highest power factor is sought among the dopings of 10¹⁷ to 10²¹ per cm³ that give the coefficient the carriers' own sign, and leave the Fermi level within 0.5 eV of the gap. At 300, 600 and 900 K it is still rising at one of those limits.", "The remaining notes are on the crystal's structure and ground state.", "The crystal's relaxation began in space group P-1 with 9 atoms in the primitive cell, and ended within 0.03 Å of the higher symmetry of space group C2/m.", "The crystal lies 13 meV per atom above another structure of this formula, one built by analogy with a form of NiV₂O₆, in space group C2/c."]}, "run_times": {"this_property": ["r²SCAN+SOC single point with band energies, 2 runs (9 atoms, 108 k-points): 25 s (bands at 128 k-points) and 28 s (bands at 298 k-points) on 16 vCPUs (Intel Xeon).", "BoltzTraP2, band interpolation and Boltzmann transport (9 atoms, 12 bands, 390 irreducible k-points): 24 s on 4 vCPUs (AMD EPYC).", "BoltzTraP2, band interpolation and search for valleys (9 atoms, 12 bands, 390 irreducible k-points): 11 s on 4 vCPUs (AMD EPYC).", "Together these used 16 vCPU-minutes."]}}